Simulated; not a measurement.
{"formula": "Co4TeO8", "space_group": "P-1", "property": "effective masses", "method": {"name": "r²SCAN+U without spin–orbit coupling or phonons, as the bare bands' conductivity masses, averaged over each edge's carriers at 300 K", "program": "The DFT code and BoltzTraP2 26.3.1"}, "notes": ["A carrier's mass is the harmonic mean over directions.", "The distance to the next band is the least at one k-point, among the states within 0.1 eV of the edge.", "A density-of-states mass is that of one band with both spins which would hold as many carriers.", "The moments are held in their order, which a real crystal may have lost at 300 K. Another order, even of nearly the same energy, can halve or double a heavy mass.", "These masses can depend strongly on the U, and with the same U two codes differed by a quarter in one of our tests. Real carriers in such a crystal may hop as small polarons, which are left out.", "Coordinates of k are in the reciprocal axes of the conventional cell.", "The remaining notes are on the crystal's structure and ground state.", "In our tests on oxides, the gap in r²SCAN with a U missed measured ones by 0.5 eV on average, and was about as often too wide as too narrow.", "r²SCAN+U can choose the wrong magnetic order, or give one to a crystal that really has none.", "With a U, an order of the d orbitals can distort a crystal far more than it really does."], "caution": "Some of these results are doubtful; see the notes after them.", "structure": {"cell": {"a": 5.88, "b": 6.029, "c": 10.082, "alpha": 91.23, "beta": 102.61, "gamma": 119.11}, "sites": [["Co", "1a", 0, 0, 0], ["Co", "1b", 0, 0, 0.5], ["Co", "1c", 0, 0.5, 0], ["Co", "1d", 0.5, 0, 0], ["Co", "1g", 0, 0.5, 0.5], ["Co", "1h", 0.5, 0.5, 0.5], ["Co", "2i", 0.0075, 0.2526, 0.7495], ["Te", "1e", 0.5, 0.5, 0], ["Te", "1f", 0.5, 0, 0.5], ["O", "2i", 0.1883, 0.346, 0.5919], ["O", "2i", 0.188, 0.8458, 0.0932], ["O", "2i", 0.2406, 0.4033, 0.1066], ["O", "2i", 0.2441, 0.9008, 0.6084], ["O", "2i", 0.2589, 0.1035, 0.3889], ["O", "2i", 0.2662, 0.151, 0.8971], ["O", "2i", 0.2678, 0.6529, 0.3969], ["O", "2i", 0.2861, 0.6123, 0.8816]], "relaxed_in": "r²SCAN+U (U = 2.3 eV on Co)", "starting_structure": "a calculated one from the Materials Project"}, "values": {"electron_mass_mₑ": 3.2, "electron_masses_by_direction_mₑ": {"at 10° from a": 1.7, "at 24° from [01−1]": 3.6, "at 12° from [111]": 11}, "electron_density_of_states_mass_mₑ": 2.8, "effective_density_of_conduction_states_at_300_K_per_cm3": 1.2e+20, "conduction_bottom_at": "near k = (−0.54, 0.4, 0.41)", "distance_to_the_next_conduction_band_of_its_spin_eV": 0.03, "distance_to_the_conduction_bottom_of_the_other_spin_eV": 0.26, "hole_mass_mₑ": 2.8, "hole_masses_by_direction_mₑ": {"at 3° from [110]": 1.6, "at 2° from [1−10]": 2.5, "at 2° from the normal to the ab plane": 15}, "hole_density_of_states_mass_mₑ": 2.5, "effective_density_of_valence_states_at_300_K_per_cm3": 1e+20, "valence_top_at": "Γ", "distance_to_the_next_valence_band_of_its_spin_eV": 0.09, "distance_to_the_valence_top_of_the_other_spin_eV": 0.02}, "ground_state": {"method": "r²SCAN+U", "program": "dft", "energy_above_hull_meV_per_atom": 136, "magnetic_order": "ferrimagnetic"}, "notes_on_the_results": {"notes": ["HSE06 puts the conduction bottom at zone-boundary point k = (−0.5, 0.5, 0.5), so the electrons' masses may differ from these.", "The gap of these bands, 0.80 eV, is well under HSE06's, 2.25, but HSE06 can overstate the gaps of such compounds, so either may be the nearer.", "The remaining notes are on the crystal's structure and ground state.", "The crystal's relaxation began in space group C2/m with 26 atoms in the primitive cell, and didn't keep that symmetry."], "on_the_method": {"known_error": "We have no test on magnets or on bands as narrow as its electrons', whose masses depend strongly on the functional and the U, and whose real carriers often hop as small polarons."}}, "run_times": {"this_property": ["r²SCAN+U single point with band energies, 6 runs (26 atoms, 144 k-points, spin-polarised): from 36 s (bands at 1 k-point) to 2.0 min (bands at 320 k-points) on 16 vCPUs (AMD EPYC), summing to 8.3 min.", "BoltzTraP2, band interpolation and Boltzmann transport (26 atoms, 9 bands, 526 irreducible k-points): 10 s on 4 vCPUs (AMD EPYC).", "Together these used 2.2 vCPU-hours."]}}